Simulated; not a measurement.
{"formula": "Mn3Pd12Ge", "space_group": "P4/mmm", "property": "plasma frequency and Fermi velocity", "method": {"name": "r²SCAN", "program": "The DFT code and BoltzTraP2 26.3.1", "known_error": "In our tests on 28 metals, its plasma frequencies missed the measured ones by 13% in the median and were mostly too high, most of all in the magnets Fe and FeSn, at 1.7 and 2.6 times the measured."}, "notes": ["BoltzTraP2 interpolated the bands from 1467 irreducible k-points. The sums over the Fermi surface are at 300 K, without spin–orbit coupling. The plasma frequency is Drude's, unscreened. All electrons are taken to have one mean free path λ, which isn't calculated. Correlations that make electrons heavier are left out.", "These are the figures of the magnetic order that is given, and can change much with that order.", "The remaining notes are on the crystal's structure and ground state.", "r²SCAN can give a metal moments that are too large, or that the real one lacks, and can choose the wrong order."], "caution": "The crystal's structure or ground state is in some doubt; see the notes after the results.", "values": {"plasma_frequency_eV": 3.98, "rms_fermi_velocity_1e5_m_per_s": 3.32, "resistivity_times_mean_free_path_1e-16_ohm_m2": 12.3, "lowest_plasma_frequency_eV": 3.61, "highest_plasma_frequency_eV": 4.16, "resistivity_times_mean_free_path_along_best_axis_1e-16_ohm_m2": 11.6, "resistivity_times_mean_free_path_along_worst_axis_1e-16_ohm_m2": 14.0, "spin_polarisation_of_current_percent": 6}, "structure": {"cell": {"a": 3.906, "c": 15.553}, "sites": [["Mn", "1a", 0, 0, 0], ["Mn", "2g", 0, 0, 0.2504], ["Pd", "1c", 0.5, 0.5, 0], ["Pd", "1d", 0.5, 0.5, 0.5], ["Pd", "2h", 0.5, 0.5, 0.251], ["Pd", "4i", 0, 0.5, 0.1252], ["Pd", "4i", 0, 0.5, 0.3769], ["Ge", "1b", 0, 0, 0.5]], "relaxed_in": "r²SCAN", "starting_structure": "a calculated one from the Alexandria database"}, "ground_state": {"method": "r²SCAN", "program": "dft", "energy_above_hull_meV_per_atom": 29, "magnetic_order": "ferromagnetic", "kind_of_order_is_decided_in_this_method": false}, "notes_on_the_results": {"notes": ["The plasma frequency is 4.16 eV in the ab plane and 3.61 along c, with a root mean square of 3.98.", "The resistivity times λ is 11.6 × 10⁻¹⁶ Ω m² in the ab plane and 14.0 along c, with a harmonic mean of 12.3.", "The mean plasma frequency is 2.91 eV for the majority spin and 2.73 eV for the minority spin, which add in squares. In these sums the two spins have 0.31 and 0.51 states per eV and atom, with root-mean-square velocities of 3.94 and 2.87 × 10⁵ m/s. With one relaxation time, the current's spin polarisation is 6%, in favour of the majority spin.", "The remaining notes are on the crystal's structure and ground state.", "The magnetic order is undecided, since the lowest states are too close to rank with confidence."]}, "run_times": {"this_property": ["r²SCAN single point with band energies, 20 runs (16 atoms, 1,152 k-points, spin-polarised): from 45 s (bands at 44 k-points) to 4.5 min (bands at 160 k-points) on 16 vCPUs, summing to 29 min.", "BoltzTraP2, band interpolation and Boltzmann transport, 5 runs (16 atoms): from 7 s (25 bands, 44 irreducible k-points) to 27 s (25 bands, 1,467 irreducible k-points) on 4 vCPUs (Intel Xeon), summing to 62 s.", "Together these used 7.7 vCPU-hours."]}}